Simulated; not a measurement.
{"film": "amorphous In–Ga–Zn oxide (In:Ga:Zn = 2:1:1)", "defect": "one added H", "series": "Added H atoms in amorphous In–Ga–Zn oxide (In:Ga:Zn = 2:1:1), from site to site", "method": "Plane-wave PAW DFT in our DFT code, at the one k-point (¼, ¼, ¼) and at the film's own fixed lattice. r²SCAN found the structures, with the middle of a smooth cutoff at 330 eV in the searches and then at 540 eV. HSE06, DD-PBE0 and HISS are single points at those structures, at 510 eV. DD-PBE0 has 1/ε∞ = 0.267 of exact exchange, by the film's calculated ε∞, and HISS is a double range-separated hybrid. An even number of electrons was relaxed without spin, and then tested for a lower magnetic state in r²SCAN, but in the hybrids only at saddles with a narrow gap. \"HSE06, relaxed\" is no single point, but has each structure converged again in HSE06. At each charge DFT relaxed starting structures about the site, and for a full shell that stayed there a learned potential proposed more. The lowest form at the site was taken, which needn't be the lowest in the cell. Where hops were searched, it then settled, step by step, into any lower minimum that it reaches with its electrons kept, either over less than 0.2 eV or, if that minimum is no hop away, by a way no higher than its lowest hop. Values are for the settled form unless they say otherwise. H was searched throughout one sphere, of radius 3.5 Å about an O, so its forms lie at different places. At +1 it's a hydroxyl. At −1 it was searched as H⁻ on metal, and separately as a hydroxyl beside two electrons that metals trap within 4.2 Å of the H, and a level takes the lower of those in each method unless it says otherwise. That second search mostly began by drawing two metals together as the O between them made way. It had no learned potential, hops or settling, so how fast its form arises is unknown, and charge 0 wasn't started from it. A formation energy has the Fermi level at the conduction edge, counts O from ½O₂ and H from ½H₂ at rest, and has Kumagai and Oba's correction for a charge's images. A level (q/q′) is the Fermi level at which those charges tie. Levels are counted from the same method's conduction edge in the perfect cell, with its atoms at rest, so a negative one is in the gap and a positive one in the band. That edge is at Γ, from a 2×2×2 mesh. Electrons that spread over more than a quarter of the atoms are the band's, and give no value. Atoms' shares and charges, lengths and harmonic wavenumbers are r²SCAN's. A free energy adds the ideal gas and three modes for each atom that comes or goes, and no other change in the film's vibrations or edges. To see whether the glass itself had relaxed, each full shell's form was undone, with any missing O put back in the best of up to 25 holes. A form one hop away wasn't, and may include such a gain. It's the end of one of the lowest few hops, and others may end lower. In, Ga and Zn count as bonded to O within 2.65, 2.35 and 2.5 Å, and to H within 2.45, 2.2 and 2.25. A bond to O is broken or made if it passes that by 0.15 Å on both sides. Coordinates are in Å from the O, the vacant site, the H or the middle of two H.", "film's_making": "The film is modelled by 8 cubic, periodic and stoichiometric cells of 171 atoms, with no surface and no hydrogen of their own. A learned potential cooled each from a melt, at 10 K/ps from 1,900 to 700 K, at no pressure. r²SCAN relaxed the cells to zero pressure, though a cube keeps a shear stress of about 1 GPa, and aged them: it put a vacancy (neutral, and +2) or a proton at each O, or a hydride beside each metal atom, relaxed, undid that and relaxed again, and kept any form that was over 0.04 eV lower with no O–O or metal–metal bond. A wider search can still find lower ones. A sputtered or ALD film isn't made so, and its structure may differ.", "known_errors": "At 34 sites r²SCAN's search was repeated with twice the effort and another seed. Of their 60 forms, 49 kept their energy within 0.05 eV. Seven came out lower, by up to 0.4 eV (about 30% of r²SCAN's gap), and four higher, by up to 0.75. Forms in five compositions were relaxed again in cells eight times as large, in r²SCAN at the lower cutoff and with no new search. Some bare vacancies then gave their electrons to the band, and fell by 0.4 to 1.5 eV (30% of r²SCAN's gap or more), so the small cell can hold forms that a film wouldn't. They were all three neutral ones whose filled level lay within 0.3 eV of the conduction edge, three of 13 from there to 0.7, and seven of nine at +1 within 0.6, but none of 13 deeper forms. With electrons kept at the defect, 39 levels moved by 0.05 eV (root mean square; 4% of that gap), and 81 formation energies by 0.06, but 20 others, in which more than five atoms move over 0.5 Å, by 0.18 (15%). At the same structures, 16 r²SCAN levels differed in VASP by 0.04 eV, and 40 formation energies by 0.07 (root mean squares; 3 and 5% of the gap). From each method's conduction edge, 29 levels lay on average 0.57 eV higher in r²SCAN than in the RPA with G₀W₀'s edge, and 0.40 higher in HSE06 (19 and 14% of G₀W₀'s gap). DD-PBE0's and HISS's differed from the RPA's by 2 and 5% of it (root mean squares), though their gaps are 17% wider. Those tests were made before the hydroxyl was searched at −1. With about twice the starts its energy stayed within 0.05 eV at 17 of 24 sites, fell at six, by up to 0.3 eV (about 25% of r²SCAN's gap), and rose at one, by 0.4. A site then also starts from the whole cell's other minima, which lowered about one in eight, by a median of 0.3 eV and up to 1.2. Others may be missed by as much. In cells eight times as large, 20 forms with two electrons trapped beside one H were relaxed again too. Five of the nine whose filled level lay over r²SCAN's conduction edge or within 0.3 eV of it gave them to the band, but none of 11 deeper ones. With their electrons kept, their levels moved by 0.05 eV (root mean square; 3% of r²SCAN's gap). With the hydroxyl, 13 r²SCAN levels differed in VASP by 0.02 eV (2% of the gap), and 11 lay on average 0.57 eV over the RPA's, HSE06's 0.36 over, DD-PBE0's 0.04 under and HISS's 0.06 over (19, 12, 1 and 2% of G₀W₀'s gap). The correction for images puts its whole charge at the H, which by a model of two point charges lowers its level by about 0.02 eV.", "lab_check": "We found no measured thermodynamic level or formation energy of this defect in an amorphous film, so those and their trends with composition are unchecked. r²SCAN and HSE06 make H a shallow donor in crystalline ZnO, In₂O₃ and β-Ga₂O₃, as H or muonium is observed to be, while DD-PBE0 and HISS put its (+1/−1) level 0.3 eV under β-Ga₂O₃'s conduction edge. In dense amorphous InGaZnO₄ each method makes the lowest H⁺ stabler than the lowest H⁻ up to the conduction edge, in all eight cells, and in HSE06 no neutral atom was stable at any of 58 sites, as measured carriers and muons imply. A hydroxyl beside two trapped electrons, which was searched after that check, is stabler than the cell's lowest H⁺ at the edge in one of them in DD-PBE0 and HISS, and in none in r²SCAN or HSE06. With no bar set, H⁻'s filled level there (at the 50 or so sites where it stood out from the valence band) was on average 27% shallower in HSE06 than a measured state that grows with H but may be OH's, and 3 to 6% deeper in HISS and DD-PBE0. Five of hydrogen's harmonic wavenumbers in crystalline ZnO and In₂O₃ were 5.3% from measured ones in r²SCAN (root mean square, with the stretches' anharmonicity taken out), which just misses our bar of 5%. HSE06's gap of amorphous InGaZnO₄ is 21% under measured ones, and DD-PBE0's and HISS's are 8 to 9% over.", "cell": {"atoms": "In36 Ga18 Zn18 O99", "side_Å": 13.0, "film's_density_g/cm³": 6.1}, "site": "cell 6, site 99, an O that was chosen at random, apart from its cell's others", "cell's_gap_eV": {"r²SCAN": 1.04, "HSE06": 2.12, "DD-PBE0": 2.97, "HISS": 3.05, "HSE06, relaxed": 2.19}, "calculated_static_permittivity_in_the_correction": 13.8, "charges": [{"charge": "+1", "starting_structures": "58, of which 11 went to another place or bonding", "hydrogen_is": "a hydroxyl", "hydrogen": [{"nearest_O_Å": 1.007, "next_O_Å": 1.64, "between_those_O_Å": 2.64, "nearest_O's_metals": "Zn at 2.00 Å (5 O), In at 2.18 Å (6 O), In at 2.25 Å (6 O)", "Bader_charge_e": 0.62}], "from_the_chosen_site_Å": 3.11, "film's_change": {"furthest_move": "O by 0.93 Å", "move_over_0.5_Å": "2 O and 1 In", "bonds_broken": "2 In–O and 1 Zn–O", "bonds_made": "1 In–O and 1 Zn–O"}, "atoms_within_3.5_Å_xyz": "H 0.00 0.00 0.00; O 0.75 0.66 0.14; O -1.30 -0.95 -0.28; Ga -0.66 -1.22 -1.98; In -0.58 2.29 0.94; Zn 1.57 1.25 -1.59; In 1.52 -0.04 2.06; O -0.02 0.37 -2.66; O -0.32 0.89 2.56; O 0.44 -1.80 2.18; Zn -3.00 0.05 -0.27; In -1.70 -2.23 1.42; O 0.71 -2.48 -1.81; O -2.56 1.91 0.33; O -0.59 2.87 -1.35", "H's_wavenumbers_cm⁻¹": [2888, 1220, 1085], "formation_energy_eV": {"r²SCAN": -0.8, "HSE06": -0.68, "DD-PBE0": -0.32, "HISS": -0.38, "HSE06, relaxed": -0.63}, "of_which_the_images'_correction_in_r²SCAN_eV": 0.07, "a_lower_form_one_hop_away": {"hop": "the proton moves to another O", "barrier_in_r²SCAN_eV": 0.94, "formation_energy_eV": {"r²SCAN": -0.91, "HSE06": -0.82, "DD-PBE0": -0.46, "HISS": -0.55, "HSE06, relaxed": -0.77}}, "to_add_for_a_free_energy_eV": {"for its H, against 0.05 bar of H₂": {"100 °C": 0.44}}}, {"charge": "0", "searched_without": "any start from the hydroxyl beside trapped electrons, which with one electron may be a form too, and the lowest", "starting_structures": "2, of which 1 trapped their charge elsewhere in the film and 1 gave electrons to the conduction band", "no_form": "r²SCAN found none here, and the hybrids weren't tried."}, {"charge": "−1", "searched_as": "H⁻ on metal", "starting_structures": "45, of which 7 went to another place or bonding and 5 gave electrons to the conduction band", "hydrogen_is": "H on metal", "hydrogen": [{"nearest_O_Å": 2.78, "its_metals": "In at 1.77 Å (5 O)", "Bader_charge_e": -0.41}], "from_the_chosen_site_Å": 2.85, "film's_change": {"furthest_move": "O by 1.70 Å", "move_over_0.5_Å": "3 O", "bonds_broken": "1 In–O and 1 Zn–O", "bonds_made": "2 Ga–O"}, "atoms_within_3.5_Å_xyz": "H 0.00 0.00 0.00; In 0.62 1.01 -1.32; In -0.26 -1.04 2.46; O -2.44 -1.10 -0.76; Zn -1.07 -2.49 -0.86; Zn -2.82 0.35 0.28; O -0.52 -2.61 1.15; O 0.27 0.90 2.80; O 1.63 2.51 -0.16; O -0.31 -0.01 -3.07; O -0.81 2.64 -1.48; O 2.46 -0.12 -1.94; O 2.65 -1.69 0.67; O -2.49 -0.69 2.01; O 0.76 -2.80 -1.53; Zn -2.09 -0.78 -2.68", "H's_wavenumbers_cm⁻¹": [1587, 580, 491], "highest_filled_Kohn–Sham_level_with_over_8%_on_H,_where_near_or_over_the_valence_edge_eV": {"HSE06": -2.1, "DD-PBE0": -2.95, "HISS": -2.99, "HSE06, relaxed": -2.12}, "formation_energy_eV": {"r²SCAN": 1.38, "HSE06": 1.25, "DD-PBE0": 0.87, "HISS": 0.78, "HSE06, relaxed": 1.22}, "of_which_the_images'_correction_in_r²SCAN_eV": 0.07, "to_add_for_a_free_energy_eV": {"for its H, against 0.05 bar of H₂": {"100 °C": 0.28}}}, {"charge": "−1", "searched_as": "a hydroxyl beside two trapped electrons", "starting_structures": "98, of which 70 gave electrons to the conduction band, 3 trapped their charge elsewhere in the film and 1 went to another place or bonding", "hydrogen_is": "a hydroxyl", "hydrogen": [{"nearest_O_Å": 0.967, "next_O_Å": 2.04, "between_those_O_Å": 2.52, "nearest_O's_metals": "Zn at 2.11 Å (4 O), In at 2.22 Å (4 O), In at 2.26 Å (7 O)", "Bader_charge_e": 0.59}], "trapped_electrons": {"of_the_highest_filled_level": "In with 4 O has 20% (and gains 0.74 e), In with 4 O has 10% (and gains 0.27 e)", "closest_of_those_metals": "In–In at 2.84 Å, against 3.26 in the perfect film"}, "from_the_chosen_site_Å": 1.81, "film's_change": {"furthest_move": "O by 2.87 Å", "move_over_0.5_Å": "2 O, 1 In and 1 Zn", "bonds_broken": "4 In–O and 1 Zn–O", "bonds_made": "3 In–O and 1 Zn–O"}, "atoms_within_3.5_Å_xyz": "H 0.00 0.00 0.00; O 0.78 0.58 -0.01; O -0.16 -0.90 -1.82; O -2.17 0.56 -0.13; Ga -1.56 0.35 -1.83; O -0.38 -0.31 2.42; In 1.86 -0.40 -1.68; In 0.75 1.47 2.06; Zn 0.61 2.38 -1.09; O -1.33 -2.32 1.22; In -2.50 -0.61 1.62; Ga 0.26 -2.10 2.25; O 1.85 -2.19 1.29; O -0.88 1.97 -2.36; O 0.52 3.12 0.66; O 2.83 1.08 1.60", "H's_wavenumbers_cm⁻¹": [3706, 910, 687], "trapped_electrons'_Kohn–Sham_level_eV": {"r²SCAN": -0.15, "HSE06": -0.67, "DD-PBE0": -1.43, "HISS": -1.12, "HSE06, relaxed": -0.83}, "formation_energy_eV": {"r²SCAN": 1.16, "HSE06": 0.96, "DD-PBE0": 0.62, "HISS": 0.75, "HSE06, relaxed": 0.91}, "of_which_the_images'_correction_in_r²SCAN_eV": 0.1, "to_add_for_a_free_energy_eV": {"for its H, against 0.05 bar of H₂": {"100 °C": 0.44}}, "relaxed_at_+1,_in_r²SCAN_at_the_lower_cutoff": {"over_the_form_given_at_+1_eV": 0.69, "film's_furthest_atom_from_its_first_place_Å": 2.7}}], "level_(+1/−1)_from_the_conduction_edge_eV": {"r²SCAN": 0.98, "HSE06": 0.82, "DD-PBE0": 0.47, "HISS": 0.56, "HSE06, relaxed": 0.77}, "that_level_with_each_form_at_−1_eV": {"searched as H⁻ on metal": {"r²SCAN": 1.09, "HSE06": 0.97, "DD-PBE0": 0.6, "HISS": 0.58, "HSE06, relaxed": 0.92}, "searched as a hydroxyl beside two trapped electrons": {"r²SCAN": 0.98, "HSE06": 0.82, "DD-PBE0": 0.47, "HISS": 0.56, "HSE06, relaxed": 0.77}}, "that_level_with_the_lower_forms_one_hop_away_eV": {"r²SCAN": 1.03, "HSE06": 0.89, "DD-PBE0": 0.54, "HISS": 0.65, "HSE06, relaxed": 0.84}, "stable_charge_at_the_conduction_edge,_before_any_hop": {"r²SCAN": "+1", "HSE06": "+1", "DD-PBE0": "+1", "HISS": "+1", "HSE06, relaxed": "+1"}, "those_methods_agree_on_it": true, "notes": ["In the second form at −1, in r²SCAN, the highest filled level lies over the conduction edge or within 0.3 eV of it, so in a larger cell the band may take its electrons."], "note_on_the_runs": "A run of rough relaxations has up to four, with the time of all and the steps of the longest.", "run_times": ["rough r²SCAN relaxations of a search, in our DFT code, 32 runs (171 to 172 atoms): 40 to 640 s each on 8 vCPUs (AMD EPYC, Intel Xeon).", "relaxations with a learned potential, and not DFT, 2 runs (172 atoms): 7 to 8 s each on one shared H100.", "r²SCAN relaxation and single point, in our DFT code, 5 runs (171 to 172 atoms): 252 to 827 s each on 8 vCPUs (AMD EPYC, Intel Xeon).", "single points in HSE06, DD-PBE0, HISS, with the search for lower states, in our DFT code, 3 runs (171 to 172 atoms): 41 to 46 s each on one H200.", "HSE06 relaxation and single point, in our DFT code, 3 runs (171 to 172 atoms): 22 to 26 s each on one H200.", "r²SCAN force constants by finite differences, in our DFT code, 3 runs (172 atoms): 319 to 639 s each on 8 vCPUs (AMD EPYC, Intel Xeon).", "the molecule H₂ in each method, in our DFT code (2 atoms): 179 s on 8 vCPUs (AMD EPYC).", "rough r²SCAN relaxations of a search, in our DFT code, 27 runs (171 to 172 atoms): 171 to 2,462 s each on 4 vCPUs (AMD EPYC, Intel Xeon).", "single points in HSE06, DD-PBE0, HISS, with the search for lower states, in our DFT code (172 atoms): 66 s on one H100.", "HSE06 relaxation and single point, in our DFT code (172 atoms): 32 s on one H100.", "single points in r²SCAN, HSE06, DD-PBE0, HISS, with the search for lower states, in our DFT code (171 atoms): 135 s on one H200.", "single points in HSE06, with the search for lower states, in our DFT code (171 atoms): 36 s on one H200."]}